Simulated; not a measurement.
{"formula": "Mg2MnTaN4", "space_group": "P2/m", "property": "Bader charges", "method": {"name": "r²SCAN, with Bader's analysis of the density", "program": "our DFT code", "known_error": "In our tests on over 100 crystals, our DFT code's and VASP's mean charges of an element differed by 0.01 e in the median, and by about 0.3 e at most, in perchlorates, where our DFT code's match a calculation with all the electrons."}, "notes": ["A Bader charge is not an oxidation state: in a salt it's usually smaller, and in an alloy it also counts how the atoms share the space.", "Our own script averages the atoms' charges, and gives any maximum of the density on a bond between two like atoms of a non-metal or metalloid to those atoms.", "Electrons between the atoms, as in an electride, count as an atom's unless the density has a maximum there.", "The values leave out spin–orbit coupling.", "The remaining notes are on the crystal's structure and ground state.", "r²SCAN can give a metal moments that are too large, or that the real one lacks, and can choose the wrong order."], "caution": "The crystal's structure or ground state is in some doubt; see the notes after the results.", "values": {"mean_charges_e": {"Mg": 1.72, "Mn": 1.55, "Ta": 2.56, "N": -1.89}, "mean_basin_volumes_Å3": {"Mg": 4.7, "Mn": 8.1, "Ta": 9.5, "N": 13.6}}, "structure": {"cell": {"a": 5.205, "b": 3.095, "c": 5.287, "beta": 107.7}, "sites": [["Mg", "1a", 0, 0, 0], ["Mg", "1e", 0.5, 0.5, 0], ["Mn", "1f", 0, 0.5, 0.5], ["Ta", "1g", 0.5, 0, 0.5], ["N", "2m", 0.2537, 0, 0.7401], ["N", "2n", 0.2539, 0.5, 0.273]], "relaxed_in": "r²SCAN", "starting_structure": "a calculated one from the Alexandria database"}, "ground_state": {"method": "r²SCAN", "program": "our DFT code", "energy_above_hull_meV_per_atom": 64, "magnetic_order": "ferromagnetic"}, "notes_on_the_results": {"notes": ["The remaining notes are on the crystal's structure and ground state.", "Without a U, r²SCAN may turn an insulating nitride with moments into a metal: in our tests HSE06 opened a gap of over 0.3 eV in 12 of 40 such metals."]}, "run_times": {"this_property": ["Our DFT code, r²SCAN single point with Bader charges (8 atoms, 1,024 k-points, spin-polarised): 31 s on 16 vCPUs (AMD EPYC)."]}}